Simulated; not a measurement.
{"formula": "MgRuRhSn", "space_group": "F-43m", "property": "plasma frequency and Fermi velocity", "method": {"name": "r²SCAN", "program": "The DFT code and BoltzTraP2 26.3.1", "known_error": "In our tests on 28 metals, its plasma frequencies missed the measured ones by 13% in the median and were mostly too high, most of all in the magnets Fe and FeSn, at 1.7 and 2.6 times the measured."}, "notes": ["BoltzTraP2 interpolated the bands from 120 irreducible k-points. The sums over the Fermi surface are at 300 K, without spin–orbit coupling. The plasma frequency is Drude's, unscreened. All electrons are taken to have one mean free path λ, which isn't calculated. Correlations that make electrons heavier are left out."], "structure": {"cell": {"a": 6.277}, "sites": [["Mg", "4a", 0, 0, 0], ["Ru", "4c", 0.25, 0.25, 0.25], ["Rh", "4d", 0.75, 0.75, 0.75], ["Sn", "4b", 0.5, 0.5, 0.5]], "relaxed_in": "r²SCAN", "starting_structure": "a calculated one from the Open Quantum Materials Database"}, "values": {"plasma_frequency_eV": 5.64, "rms_fermi_velocity_1e5_m_per_s": 7.91, "resistivity_times_mean_free_path_1e-16_ohm_m2": 12.3}, "ground_state": {"method": "r²SCAN", "program": "dft", "energy_above_hull_meV_per_atom": 0, "magnetic_order": "none"}, "notes_on_the_results": {"notes": ["On their own k-mesh, these sums have 0.30 states per eV and atom at the Fermi level."]}, "run_times": {"this_property": ["r²SCAN single point with band energies, 3 runs (4 atoms, 9×9×9 k-mesh): from 9 s (bands at 120 k-points) to 15 s (bands at 320 k-points) on 4 vCPUs (AMD EPYC), summing to 34 s.", "BoltzTraP2, band interpolation and Boltzmann transport, 2 runs (4 atoms, 6 bands): 10 s (120 irreducible k-points) and 11 s (56 irreducible k-points) on 4 vCPUs (AMD EPYC).", "Together these used 3.7 vCPU-minutes."]}}